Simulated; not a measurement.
{"formula": "AlAs", "space_group": "P6_3mc", "property": "point defect", "of": {"defect": "Al on As's site"}, "method": {"name": "HSE06 supercell at one k-point, with the atoms held where r²SCAN left them after a search in PBEsol, and corrected for its size", "program": "VASP 6.6.1, with our DFT code for the band gap and the permittivities, and pydefect 0.10.1 for the correction"}, "notes": ["Charges from +4 to −2 were calculated, in a supercell of 48 atoms whose images lie 10.4 Å apart. There, at one mean-value k-point, away from Γ, VASP relaxed 27 defect structures with PBEsol, and then, with r²SCAN, the best at each charge that the defect held. A relaxation stops, often at its first step in the second functional, once it is predicted to gain under 4 meV more in the first or 8 meV in the second, and that gain is counted. One that runs out of steps may have up to 50 meV left. The size correction (after Kumagai and Oba) uses a static permittivity of 10.0 to 10.7 by axis.", "The remaining notes are on the crystal's structure and ground state.", "The gap in r²SCAN is typically 20 to 30% too narrow, by our tests."], "caution": "Some of these results are doubtful; see the notes after them.", "values": {"host_band_gap_eV": 2.39, "stable_charges": [4, 1, 0, -1, -2], "further_charges_may_be_stable": true, "transition_levels": [{"charges": "+4/+1", "above_valence_band_eV": 0.04, "below_conduction_band_eV": 2.35}, {"charges": "+1/0", "above_valence_band_eV": 0.59, "below_conduction_band_eV": 1.8}, {"charges": "0/-1", "above_valence_band_eV": 1.04, "below_conduction_band_eV": 1.35}, {"charges": "-1/-2", "above_valence_band_eV": 1.58, "below_conduction_band_eV": 0.81}]}, "structure": {"cell": {"a": 4.007, "c": 6.586}, "sites": [["Al", "2b", "1/3", "2/3", 0], ["As", "2b", "1/3", "2/3", 0.3744]], "relaxed_in": "r²SCAN", "starting_structure": "a calculated one from the Alexandria database"}, "ground_state": {"method": "r²SCAN", "program": "our DFT code", "energy_above_hull_meV_per_atom": 6, "magnetic_order": "none"}, "notes_on_the_results": {"notes": ["VASP then ran HSE06 on eight of the defect's structures and on the perfect cell, with the atoms held. Those are the states that were stable in r²SCAN or might become so, and the hybrid hasn't tested any other charge. The valence-band top is the perfect cell's highest level, moved by r²SCAN's step from its k-point to the true top, and the gap of 2.4 eV is HSE06's by our DFT code.", "As the Fermi level rises through the gap, the defect's charge goes from +4 to +1, then 0, then −1, then −2. (+4/+1) lies 0.04 eV above the valence-band top and 2.35 eV below the conduction-band bottom. It takes more than one electron at once (negative U), and there the charge +3 lies 0.15 eV higher and +2 lies 0.04 eV higher. (+1/0) lies 0.59 eV above the valence-band top and 1.80 eV below the conduction-band bottom. (0/−1) lies 1.04 eV above the valence-band top and 1.35 eV below the conduction-band bottom. (−1/−2) lies 1.58 eV above the valence-band top and 0.81 eV below the conduction-band bottom.", "Counting from the valence-band top, the study from r²SCAN's energies, in the same gap, has (+2/+1) at 0.00 eV; (+1/0) at 0.57 eV; (0/−1) at 1.06 eV; (−1/−2) at 1.62 eV.", "At a charge of −2, it has 4 Al at 2.45 Å, where As had 4 Al at 2.46 Å. At a charge of −1, with one unpaired electron and 44% of the atoms' spin on two Al, it has 4 Al at 2.47 to 2.56 Å, where As had 4 Al at 2.46 Å. At a charge of 0, with two unpaired electrons and 43% of the atoms' spin on three Al, it has 4 Al at 2.52 to 2.60 Å, where As had 4 Al at 2.46 Å. At a charge of +1, with three unpaired electrons, it has 4 Al at 2.64 Å, where As had 4 Al at 2.46 Å. At a charge of +4, it has 1 Al at 2.70 Å and 3 As at 2.78 to 2.85 Å, where As had 4 Al at 2.46 Å (of which 3 Al are now 3.37 to 3.49 Å away), and lies 1.5 Å off the site, and one Al atom has moved 1.7 Å away from the defect's site.", "That near the valence-band top, and at so high a charge, (+4/+1) may not lie in the gap at all, given the error of the correction for the cell's size.", "No charge more positive than +4 was calculated, though it may reach one, so a level may be missing. Each charge's spin was chosen at a k-point that splits degenerate levels, and in PBEsol unless another came close there, so a higher one may be the true one. Only the nearest neighbours are listed, so longer bonds may be left out.", "In r²SCAN another spin lay about as low at a charge of +1. The hybrid wasn't run with that spin, so such a charge may be more stable than it seems here.", "The remaining notes are on the crystal's structure and ground state.", "The crystal lies 6 meV per atom above another structure of this formula, a measured one (COD 1540257) in space group F-43m."], "on_the_method": {"known_error": "This sort of defect wasn't checked systematically, but donors' levels deeper than 0.1 eV were 0.3 eV from measured ones on average, and anion vacancies' 0.5 eV."}}, "run_times": {"this_property": ["Our DFT code, r²SCAN single point (4 atoms, 144 k-points): 5 s on 4 vCPUs (Intel Xeon).", "Our DFT code, HSE06 single point with band energies (4 atoms, 144 k-points, bands at 1 k-point): 11 s on 16 vCPUs (Intel Xeon).", "Our DFT code, r²SCAN single point with band energies (4 atoms, 245 k-points, bands at 4 k-points): 6 s on 4 vCPUs (Intel Xeon).", "Our DFT code, r²SCAN DFPT Γ-point phonons, permittivity and Born charges with their ground state (4 atoms, 196 k-points, 600-point k-mesh for the density and further k-points of its own for the field's response): 38 s on 4 vCPUs (AMD EPYC).", "pydefect, finite-size charge corrections, 41 runs: 2 to 5 s each on 4 vCPUs, summing to 1.9 min.", "Its runs, timed or not, include those on the perfect crystal, and the semilocal search for the defect's structures."]}}